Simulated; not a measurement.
{"formula": "InGa7O12", "space_group": "P-1", "property": "point defect", "of": {"defect": "N on O's site", "site": ["O", "2i", 0.4649, 0.1912, 0.973]}, "method": {"name": "r²SCAN supercell at one k-point, searched from several starting structures in PBEsol, corrected for its size, and set against HSE06's band edges", "program": "VASP 6.6.1, with our DFT code for the band edges and the permittivity, and pydefect 0.10.1 for the correction", "known_error": "Twenty-four acceptors' levels were 0.26 eV from measured ones on average, and mostly too deep; formation energies were 0.5 eV off for Schottky and Frenkel pairs, nearly all in halides, and a like calculation of neutral oxygen vacancies was 0.8 eV off."}, "notes": ["N₂ and O₂ are taken as no richer than at 1000 K and 1 bar, and all else is at 0 K.", "Each charge's spin was chosen in PBEsol, at a k-point that splits degenerate levels, so a higher one may be the true one. Only the nearest neighbours are listed, so longer bonds may be left out. HSE06 often makes so wide a gap too narrow, by a few tenths of an eV or, in the widest, by over 2 eV, so levels may lie further from one edge or both than is given, and one just inside the true gap may be missed. The edges' error also passes into the formation energies of charged states, and of those with a shallow or localised carrier.", "The remaining notes are on the crystal's structure and ground state.", "The gap in r²SCAN is typically 20 to 30% too narrow, by our tests."], "structure": {"cell": {"a": 7.648, "b": 7.747, "c": 8.508, "alpha": 72.23, "beta": 75.52, "gamma": 67.08}, "sites": [["In", "2i", 0.0227, 0.2895, 0.2882], ["Ga", "2i", 0.0923, 0.0959, 0.7071], ["Ga", "2i", 0.1645, 0.6662, 0.0469], ["Ga", "2i", 0.2274, 0.4593, 0.4589], ["Ga", "2i", 0.2801, 0.0402, 0.0355], ["Ga", "2i", 0.3498, 0.8414, 0.4509], ["Ga", "2i", 0.4175, 0.4071, 0.7948], ["Ga", "2i", 0.4774, 0.2107, 0.2099], ["O", "2i", 0.0352, 0.3173, 0.536], ["O", "2i", 0.0561, 0.2724, 0.0384], ["O", "2i", 0.1259, 0.8711, 0.1334], ["O", "2i", 0.1369, 0.8988, 0.6093], ["O", "2i", 0.2163, 0.4606, 0.6877], ["O", "2i", 0.2259, 0.4456, 0.2201], ["O", "2i", 0.3023, 0.0197, 0.8104], ["O", "2i", 0.3021, 0.0537, 0.2687], ["O", "2i", 0.3708, 0.6182, 0.8786], ["O", "2i", 0.3724, 0.6361, 0.3702], ["O", "2i", 0.4452, 0.2248, 0.4411], ["O", "2i", 0.4649, 0.1912, 0.973]], "relaxed_in": "r²SCAN", "starting_structure": "an ordered model of a disordered alloy, made by putting other elements into a structure from the Materials Project or the Crystallography Open Database and relaxing it with the learned potential PET-OMat"}, "values": {"host_band_gap_eV": 3.94, "stable_charges": [1, 0, -1], "transition_levels": [{"charges": "+1/0", "above_valence_band_eV": 1.1, "below_conduction_band_eV": 2.83}, {"charges": "0/-1", "above_valence_band_eV": 1.76, "below_conduction_band_eV": 2.18}], "formation_energy_with_fermi_level_at_valence_band_top_eV": {"+1": 1.88, "0": 2.98, "-1": 4.74}, "formation_energy_with_fermi_level_in_mid_gap_eV": 2.77, "growth_for_these_energies": {"favours_the_defect": "most", "chemical_potentials_from_elements_at_0_K_eV": {"N": -1.03, "O": -3.09}, "in_equilibrium_with": ["the phases into which the crystal would decompose, in its place", "elemental In", "N₂ gas at 1000 K and 1 bar", "solid Ga₂O₃ from the Materials Project"]}, "unpaired_electrons": {"+1": 2, "0": 1, "-1": 0}, "capture_of_a_carrier": {"charge_before": 0, "captures": "electron", "zero_phonon_line_eV": 2.18, "relaxation_energy_eV": 1.09, "mean_phonon_energy_meV": 58, "huang_rhys_factor": 18.8, "classical_barrier_to_nonradiative_capture_eV": 0.27, "emission_peak_if_radiative_eV": 1.08, "emission_width_at_300_K_eV": 0.66}}, "ground_state": {"method": "r²SCAN", "program": "our DFT code", "energy_above_hull_meV_per_atom": 7, "magnetic_order": "none"}, "notes_on_the_results": {"notes": ["Charges from +1 to −1 were calculated, in a supercell of 120 atoms whose images lie 9.9 Å apart. There, at one mean-value k-point, away from Γ, VASP relaxed nine defect structures with PBEsol, and then, with r²SCAN, the best at each charge that the defect held. A relaxation stops, often at its first step in the second functional, once it is predicted to gain under 4 meV more in the first or 8 meV in the second, and that gain is counted. One that runs out of steps may have up to 50 meV left. The size correction (after Kumagai and Oba) uses a static permittivity of 9.9 to 12.3 by axis. Of three sites it is on the one that is lowest at a charge of −1, by 0.36 and 0.39 eV in PBEsol. Its other charges were started only there, and on another site its levels may differ. Of the twelve sites that O has, only three were calculated.", "Aligned by the mean electrostatic potential, HSE06's valence-band top lies 0.85 eV below r²SCAN's, and its conduction-band bottom 0.31 eV above r²SCAN's, whose gap is 2.78 eV with the supercell's settings. Unless it is said below, a deep level stays put while those edges move, so its depth changes by that edge's shift.", "At a charge of −1, it has 4 Ga at 1.85 to 1.98 Å, where O had 4 Ga at 1.87 to 2.09 Å. At a charge of 0, with one unpaired electron and 62% of the atoms' spin on one N, it has 4 Ga at 1.89 to 2.14 Å, where O had 4 Ga at 1.87 to 2.09 Å. At a charge of +1, with two unpaired electrons and 69% of the atoms' spin on one N, it has 3 Ga at 1.92 to 2.25 Å, where O had 4 Ga at 1.87 to 2.09 Å (of which 1 Ga is now 2.41 Å away).", "These energies put the crystal 7 meV per atom above its competing phases of other formulas, which is within the functional's error, so it is taken as level with them, which narrows the chemical potentials' range or fixes them.", "At a charge of 0 the defect can capture an electron from the conduction-band bottom, which frees 2.18 eV. The atoms then move, by 2.3 amu^½ Å in mass-weighted distance, and give 1.09 eV to phonons, so the emission peaks at 1.08 eV. Of that relaxation, 0.30 eV is the correction for the cell's size, mostly for the ions' polarisation beyond it. The motion and its forces are only those within the cell. By the forces that set off that motion, the phonons' mean energy is 58 meV, and so the Huang–Rhys factor is 19. That makes the band 0.59 eV wide at half its height in the cold, and 0.66 eV at 300 K. The two states' parabolas cross 0.27 eV up, which is the classical barrier to capture without light. Any error in HSE06's gap passes into these energies. Stiff modes rule the phonons' mean energy, so the Huang–Rhys factor is a lower bound. In our tests in GaN, this method's emission peaks were 0.15 to 0.9 eV too low."]}, "run_times": {"this_property": ["Our DFT code, r²SCAN single point (40 atoms, 3×3×3 k-mesh): 18 s on 4 vCPUs (Intel Xeon 6975P-C).", "Our DFT code, HSE06 single point (40 atoms, 3×3×3 k-mesh): 2.3 min on 32 vCPUs (AMD EPYC).", "Our DFT code, r²SCAN single point with band energies (40 atoms, 48 k-points, bands at 4 k-points): 41 s on 4 vCPUs (Intel Xeon 6975P-C).", "Our DFT code, r²SCAN DFPT Γ-point phonons, permittivity and Born charges with their ground state (40 atoms, 48 k-points, further k-points of its own for the field's response): 7.9 min on 16 vCPUs (AMD EPYC).", "pydefect, finite-size charge corrections, 11 runs: 2 to 4 s each on 4 vCPUs, summing to 25 s.", "Its runs, timed or not, include those on the perfect crystal, and any on an element, but not those behind its hull of competing phases."]}}